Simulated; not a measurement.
{"formula": "CaMgAl", "space_group": "Imma", "property": "plasma frequency and Fermi velocity", "method": {"name": "r²SCAN", "program": "The DFT code and BoltzTraP2 26.3.1", "known_error": "In our tests on 28 metals, its plasma frequencies missed the measured ones by 13% in the median and were mostly too high, most of all in the magnets Fe and FeSn, at 1.7 and 2.6 times the measured."}, "notes": ["BoltzTraP2 interpolated the bands from 1530 irreducible k-points. The sums over the Fermi surface are at 300 K, without spin–orbit coupling. The plasma frequency is Drude's, unscreened. All electrons are taken to have one mean free path λ, which isn't calculated. Correlations that make electrons heavier are left out."], "values": {"plasma_frequency_eV": 5.17, "rms_fermi_velocity_1e5_m_per_s": 6.78, "resistivity_times_mean_free_path_1e-16_ohm_m2": 13.3, "lowest_plasma_frequency_eV": 4.52, "highest_plasma_frequency_eV": 6.13, "resistivity_times_mean_free_path_along_best_axis_1e-16_ohm_m2": 10.1, "resistivity_times_mean_free_path_along_worst_axis_1e-16_ohm_m2": 16.1}, "structure": {"cell": {"a": 5.91, "b": 5.945, "c": 8.301}, "sites": [["Ca", "4e", 0, 0.25, 0.6301], ["Mg", "4c", 0.25, 0.25, 0.25], ["Al", "4a", 0, 0, 0]], "relaxed_in": "r²SCAN", "starting_structure": "a calculated one from the Alexandria database"}, "ground_state": {"method": "r²SCAN", "program": "dft", "energy_above_hull_meV_per_atom": 35, "magnetic_order": "none"}, "notes_on_the_results": {"notes": ["The plasma frequency is 6.13 eV along b, 4.69 along c and 4.52 along a, with a root mean square of 5.17. On their own k-mesh, these sums have 0.54 states per eV and atom at the Fermi level.", "The resistivity times λ is 10.1 × 10⁻¹⁶ Ω m² along b, 15.2 along c and 16.1 along a, with a harmonic mean of 13.3."]}, "run_times": {"this_property": ["r²SCAN single point with band energies (6 atoms, 300 k-points, bands at 95 k-points): 11 s on 4 vCPUs (AMD EPYC).", "r²SCAN single point with band energies, 6 runs (6 atoms, 300 k-points): from 4 s (bands at 216 k-points) to 13 s (bands at 1,530 k-points) on 16 vCPUs (AMD EPYC), summing to 54 s.", "BoltzTraP2, band interpolation and Boltzmann transport, 4 runs (6 atoms, 5 bands): from 10 s (95 irreducible k-points) to 18 s (1,530 irreducible k-points) on 4 vCPUs (Intel Xeon), summing to 54 s.", "Together these used 19 vCPU-minutes."]}}